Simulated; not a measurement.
{"formula": "NaSc(SO4)2", "space_group": "C2/m", "property": "effective masses", "method": {"name": "r²SCAN without spin–orbit coupling or phonons, as the bare bands' conductivity masses, averaged over each edge's carriers at 300 K", "program": "The DFT code and BoltzTraP2 26.3.1"}, "notes": ["A carrier's mass is the harmonic mean over directions.", "The distance to the next band is the least at one k-point, among the states within 0.1 eV of the edge.", "Values are capped at 50 mₑ. A heavier mass is only rough, and the interpolation's noise can make it far too light.", "Coordinates of k are in the reciprocal axes of the conventional cell.", "The remaining notes are on the crystal's structure and ground state.", "The gap in r²SCAN is typically 20 to 30% too narrow, by our tests."], "caution": "Some of these results are doubtful; see the notes after them.", "structure": {"cell": {"a": 8.259, "b": 5.307, "c": 7.164, "beta": 90.07}, "sites": [["Na", "2a", 0, 0, 0], ["Sc", "2c", 0, 0, 0.5], ["S", "4i", 0.3555, 0, 0.2679], ["O", "4i", 0.2399, 0, 0.4262], ["O", "4i", 0.2771, 0, 0.0885], ["O", "8j", 0.0392, 0.2722, 0.7107]], "relaxed_in": "r²SCAN", "starting_structure": "a calculated one, made by putting other elements into a structure from the Materials Project or the Crystallography Open Database and relaxing it with the learned potential PET-OMat"}, "values": {"electron_mass_mₑ": 3.2, "electron_masses_by_direction_mₑ": {"along b": 1.5, "along a": 3.6, "along c": "over 50"}, "electron_density_of_states_mass_mₑ": 4.5, "effective_density_of_conduction_states_at_300_K_per_cm3": 2.4e+20, "conduction_bottom_at": "zone-boundary point k = (1, 0, 0)", "distance_to_the_next_conduction_band_eV": 0.26, "hole_mass_mₑ": 3.5, "hole_masses_by_direction_mₑ": {"along b": 2.0, "at 21° from [101]": 2.9, "at 13° from [10−1]": 42}, "hole_density_of_states_mass_mₑ": 5.5, "effective_density_of_valence_states_at_300_K_per_cm3": 3.3e+20, "valence_top_at": "zone-boundary point k = (1, 0, 0)", "distance_to_the_next_valence_band_eV": 0.15}, "ground_state": {"method": "r²SCAN", "program": "dft", "energy_above_hull_meV_per_atom": 1, "magnetic_order": "none"}, "notes_on_the_results": {"notes": ["Electrons, whose edge lies at the zone-boundary point k = (1, 0, 0): 1.54 mₑ along b, 3.58 along a and 100 along c, with a harmonic mean of 3.20. Their density-of-states mass, with all bands and valleys, is 4.51 mₑ. At the edge's own wavevector, the next band lies 0.33 eV higher. Among the states within 0.1 eV of the edge, that vertical distance falls to about 0.26 eV."], "on_the_method": {"known_error": "We have no test on bands as narrow as its electrons' and holes', whose masses depend strongly on the functional, and whose real carriers often hop as small polarons."}}, "run_times": {"this_property": ["r²SCAN single point with band energies (12 atoms, 60 k-points, bands at 101 k-points): 14 s on 4 vCPUs (Intel Xeon).", "r²SCAN single point with band energies, 4 runs (12 atoms, 60 k-points): from 11 s (bands at 196 k-points) to 24 s (bands at 320 k-points) on 16 vCPUs (Intel Xeon), summing to 60 s.", "BoltzTraP2, band interpolation and Boltzmann transport (12 atoms, 5 bands, 552 irreducible k-points): 7 s on 4 vCPUs (AMD EPYC).", "Together these used 17 vCPU-minutes."]}}